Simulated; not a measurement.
{"formula": "SrCaSnN", "space_group": "Cmcm", "property": "optical response and colour of a metal", "method": {"name": "r²SCAN", "program": "dft", "known_error": "In our tests on 21 metals, its reflectance near 633 nm missed the measured one by 4 percentage points in the median, but by 19 to 28 in copper, TiN and AuAl₂, and in an earlier test by 38 in VN."}, "notes": ["The spectrum is that of independent particles, without local fields or spin–orbit coupling. The free electrons' damping isn't calculated, but taken as 0.1 eV. The transitions between bands are smeared by 0.1 eV, and their lifetimes, which would smooth peaks and dips, are left out.", "A reflectance is a flat surface's at normal incidence, and the colour is that of its mirror reflection in daylight. They and ε are means over polarisations. The film is free-standing and has that mean ε, and the sunlight is AM1.5G. The sphere is far smaller than the wavelength, and a value for a range is a mean over photon energy.", "The lowest plasmon is taken as the first energy at which ε₁ rises through zero with an ε₂ under 2, or under 5 if that zero is sharp. The strongest peak of energy loss can lie far higher. Over 8 eV ε₁ often grazes zero, so the plasmon can be many eV wide, and another zero could have counted. Its energy hasn't been tested against measurement."], "structure": {"cell": {"a": 3.7, "b": 21.02, "c": 4.893}, "sites": [["Sr", "4c", 0, 0.1194, 0.25], ["Ca", "4c", 0, 0.2778, 0.25], ["Sn", "4c", 0, 0.4592, 0.25], ["N", "4c", 0, 0.7022, 0.25]], "relaxed_in": "r²SCAN", "starting_structure": "a calculated one, made by putting other elements into a structure from the Materials Project or the Crystallography Open Database and relaxing it with the learned potential PET-OMat"}, "values": {"unscreened_plasma_energy_of_free_electrons_eV": 3.72, "least_unscreened_plasma_energy_over_polarisations_eV": 0.54, "polarisation_of_plasmon_and_onset": "along a", "lowest_plasmon_eV": 12.03, "interband_onset_eV": 0.7, "reflectance_percent": {"450 nm": 38, "550 nm": 42, "633 nm": 47, "650 nm": 48}, "permittivity_at_633_nm": {"ε1": 7.9, "ε2": 7.7}, "interband_ε2": {"0.5 eV": 0.23, "0.75 eV": 1.2, "1 eV": 4.8, "1.25 eV": 4.4, "1.5 eV": 4.3, "2 eV": 7.7, "3 eV": 10, "5 eV": 4.8}, "colour_CIELAB": {"L*": 71, "a*": 3, "b*": 5, "C*": 6}, "sunlight_absorbed_by_an_opaque_piece_percent": 53, "daylight_through_a_10_nm_film_percent": 41, "width_of_hyperbolic_range_eV": 1.79, "absorption_of_a_small_sphere_in_water_um2_per_um3": {"400 to 700 nm": 22, "700 to 1350 nm": 4.9}, "mean_interband_ε2_from_800_to_2500_nm": 3.2}, "ground_state": {"method": "r²SCAN", "program": "dft", "energy_above_hull_meV_per_atom": 38, "magnetic_order": "none"}, "notes_on_the_results": {"notes": ["The free electrons' plasma energy is 3.72 eV (6.1 along a, 0.5 along b and 2.1 along c). The plasmon is given for light polarised along a, where the crystal conducts best. That polarisation's ε₁ first rises through zero at 2.48 eV, but with an ε₂ of 2.4 that is too damped to count as a plasmon. With such a loss a zero counts only if its width is under a fifth of its energy, and this one's width is 0.58 eV. The lowest zero that is sharp, or has little loss, is the plasmon at 12.03 eV. By axis, the lowest plasmons are: none under 8 eV (a zero at 2.48 eV is too damped) along a, none under 8 eV (a zero at 0.11 eV is too damped) along b and 0.55 eV along c.", "Up to 8 eV, the mean ε₂ of the transitions between bands has local peaks of 5.6 at 1.1 eV and 13 at 2.6 eV. For light polarised along a, the ε₂ of the transitions between bands first reaches 1 at 0.70 eV. A clear window, in which it stays under 1 just above the plasmon, is looked for only where the plasmon lies under 5 eV.", "At 633 nm, by axis, ε is −4.1 + 3.0i along a, 14 + 4.1i along b and 14 + 16i along c. Depending on the polarisation, it reflects 63% along a, 35% along b and 45% along c, a contrast of 28 points.", "Between 0.5 and 5 eV, a small sphere of it in water absorbs with its most prominent peak at 2.16 eV, where its cross-section for each volume is 29 μm² per μm³ and ε is −2.6 + 2.8i for the polarisation that absorbs most. By 5 eV that cross-section has risen further, to 82. The sphere's plasmon needs ε₁ near −3.5 and a small ε₂.", "From 0.3 eV, the lowest energy that is looked at, to 2.09 eV the crystal is hyperbolic: ε₁ is negative for one polarisation and positive for another, and in both larger in size than ε₂. The loss matters least at 0.71 eV, where ε is −63 + 11i along a, 15 + 1.3i along b and 6.9 + 1.4i along c. Its upper end is set by the negative ε₁, and just beyond it ε is −3.0 + 3.0i along a."]}, "run_times": {"this_property": ["r²SCAN single point with independent-particle optics (8 atoms, 384 k-points, 192-point k-mesh for the optics, 114 bands, k·p interpolation between the k-points): 88 s on 4 vCPUs (AMD EPYC)."]}}